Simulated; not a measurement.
{"formula": "CaCoO3", "space_group": "Pnma", "property": "relaxed structure and formation energy", "method": {"name": "r²SCAN+U (U = 2.3 eV on Co)", "program": "dft", "known_error": "On oxides and halides with a U in our tests, it missed measured formation enthalpies by 0.03 eV per atom and volumes by 1% on average. Its competing phases and elements may have used any of our builds. Put on one zero, their energies agreed within 0.13 meV per atom in nine of ten, but about one magnetic run in fifty ended in another state."}, "notes": ["A learned potential took the relaxation's first steps, and DFT finished it. No distortion of lower symmetry was looked for, except any that an order of spins or orbitals brings, so the crystal may be unstable against one.", "The hull is built from a list of measured and predicted phases of these elements, in the same method. Most of those were relaxed by a learned potential and then loosely by DFT, which in a few left the potential's cell as it was.", "The energies of the metals with a U, and of O₂, F₂ and Cl₂, each have a shift that is fitted to measured formation enthalpies.", "A label such as O1 counts that element's sites, in the structure's order.", "The formation energy is relative to fcc Ca, Co's fitted energy and O₂'s fitted energy.", "r²SCAN+U can choose the wrong magnetic order, or give one to a crystal that really has none."], "caution": "Some of these results are doubtful; see the notes after them.", "values": {"formation_energy_eV_per_atom": -1.892, "energy_above_hull_meV_per_atom": 102, "band_gap_eV": 0.0, "states_at_fermi_level_per_eV_per_atom": 0.04, "unenhanced_sommerfeld_coefficient_mJ_per_K2_per_mol_of_atoms": 0.08, "density_g_per_cm3": 4.53, "volume_Å3_per_atom": 10.78, "magnetic_order": "antiferromagnetic", "kind_of_order_is_decided_in_this_method": true, "net_moment_μB_per_formula_unit": 0.0, "dimensions_of_bonding": 3, "is_polar": false, "nearest_neighbours_Å": {"Co–O": 1.78, "Ca–O": 2.28}, "neighbours": {"Ca": "8 O at 2.28 to 2.57 Å [1 more O at 3.05 Å]", "Co": "6 O (2 at 1.78, 2 at 1.92 and 2 at 2.13 Å) [CoO₆ octahedron, uneven bonds, angles 87 to 93°]", "O1": "2 Co at 1.92 Å (152° apart) and 2 Ca at 2.28 and 2.35 Å", "O2": "2 Co at 1.78 and 2.13 Å (154° apart) and 3 Ca (1 at 2.37, 1 at 2.52 and 1 at 2.57 Å)"}, "shortest_distances_of_other_pairs_Å": {"Ca–Co": 3.06, "Co–Co": 3.72, "Ca–Ca": 3.74}, "lowest_mixture_of_other_formulas": [{"formula": "CaCo2O4", "space_group": "Pmmn", "share_of_atoms": 0.7, "formation_energy_eV_per_atom": -1.879, "structure_is_from": "the Materials Project"}, {"formula": "CaO2", "space_group": "C2/c", "share_of_atoms": 0.3, "formation_energy_eV_per_atom": -2.259, "structure_is_from": "OQMD"}], "energy_above_that_mixture_meV_per_atom": 102}, "structure": {"cell": {"a": 5.526, "b": 7.441, "c": 5.243}, "sites": [["Ca", "4c", 0.0604, 0.25, 0.4905], ["Co", "4a", 0, 0, 0], ["O", "4c", 0.4767, 0.25, 0.5841], ["O", "8d", 0.1851, 0.5383, 0.727]], "relaxed_in": "r²SCAN+U (U = 2.3 eV on Co)", "before_relaxation": {"source": "a calculated one from the Open Quantum Materials Database", "space_group": "Pnma", "cell": {"a": 5.342, "b": 7.467, "c": 5.23}, "sites": [["Ca", "4c", 0.0466, 0.25, 0.4924], ["Co", "4a", 0, 0, 0], ["O", "4c", 0.4796, 0.25, 0.5769], ["O", "8d", 0.2011, 0.5377, 0.7211]]}}, "notes_on_the_results": {"notes": ["The states at the Fermi level are averaged over about 0.1 eV. Its bands overlap so little that this average may be what gives it most of them, so they and the Sommerfeld coefficient are only rough.", "Through its 8 O, Ca shares faces with 2 Co, edges with 4 Ca and 4 Co, and corners with 6 Ca and 2 Co. Through its 6 O, Co shares faces with 2 Ca, edges with 4 Ca, and corners with 2 Ca and 6 Co (Co–O–Co 152 to 154°).", "Another structure of this formula, one from Alexandria in space group P-1, lies 1 meV per atom below the crystal, which counts as a tie, and its volume is about 5% larger.", "In its magnetic order, a distortion shifts atoms by up to 0.04 Å, which is averaged out in the structure that is given. Before that averaging, Co has 6 O at 1.78 to 2.16 Å.", "Occupations of the d shells' natural orbitals, out of 1 for each spin, with U = 2.3 eV on Co: Co, majority 1.00 × 2, 0.99, 0.96, 0.72 and minority 0.99, 0.47, 0.33, 0.27, 0.22.", "The electrons with a U may settle in several states, and this is the lowest that a search found in this cell.", "Any gap is under 0.05 eV, as the valence and conduction bands touch or nearly do. They are at most 0.03 eV apart.", "The crystal comes out as a metal with its U, which suits insulators: a U favours moments, and an order of charges or orbitals that would open a gap can be missed."]}, "run_times": {"relaxation_and_ground_state": ["r²SCAN+U single point, 3 runs (20 atoms, spin-polarised): from 3 s (54 k-points) to 4 s (512 k-points) on one H100 GPU, summing to 11 s.", "r²SCAN+U single point, 27 runs (spin-polarised): from 5 s (20 atoms, 54 k-points) to 2.4 min (40 atoms, 256 k-points) on 16 vCPUs, summing to 20 min.", "r²SCAN+U single point, 6 runs: from 18 s (20 atoms, 144 k-points, light settings) to 41 s (40 atoms, 12 k-points, spin-polarised, light settings) on 4 vCPUs, summing to 2.9 min.", "r²SCAN+U search for the lowest filling of the orbitals, 3 runs (spin-polarised, light settings): from 18 s to 63 s (both of those: 20 atoms, 18 k-points) on 4 vCPUs, summing to 2.3 min.", "r²SCAN+U relaxation, 10 runs: from 14 s (20 atoms, 200 k-points, 9 steps) to 2.4 min (40 atoms, 96 k-points, spin-polarised, 9 steps) on 16 vCPUs (AMD EPYC), summing to 12 min.", "r²SCAN+U single point with band energies, 3 runs (40 atoms, 256 k-points, spin-polarised): from 2.5 min (bands at 24 k-points) to 5.0 min (bands at 130 k-points) on 16 vCPUs (AMD EPYC), summing to 12 min.", "Together these used 12 vCPU-hours and 11 s of an H100."]}}